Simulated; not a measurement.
{"formula": "Cu2HgGeTeS3", "space_group": "Cm", "property": "piezoelectric response", "method": {"name": "r²SCAN, from the Berry phases and stresses of strained cells, the Born charges and the vibrations at Γ, at 0 K", "program": "dft", "known_error": "In our tests of r²SCAN on three crystals like wurtzite, d₃₃ was 2 to 20% from the measured one, and a soft crystal's coefficients, or those whose electrons' and atoms' parts largely cancel, can be much further off."}, "notes": ["The coefficients are the independent ones of one domain, in Voigt's notation, with x along a and y in the plane of a and b. e is for a held strain, and d for a free crystal.", "The values leave out spin–orbit coupling.", "The remaining notes are on the crystal's structure and ground state.", "r²SCAN puts Cu's and Ag's filled d levels too high, so such a compound's gap is typically 0.6 to 1.1 eV too narrow, and can close."], "caution": "Some of these results are doubtful; see the notes after them.", "structure": {"cell": {"a": 8.054, "b": 8.013, "c": 6.686, "beta": 125.65}, "sites": [["Cu", "4b", 0, 0.223, 0], ["Hg", "2a", 0.4894, 0, 0.4715], ["Ge", "2a", 0.9614, 0, 0.4617], ["Te", "2a", 0.3535, 0, 0.764], ["S", "2a", 0.8818, 0, 0.7364], ["S", "4b", 0.3461, 0.2755, 0.2049]], "relaxed_in": "r²SCAN", "starting_structure": "a calculated one from the Open Quantum Materials Database"}, "values": {"largest_longitudinal_e_C_per_m2": null, "largest_longitudinal_d_pC_per_N": null, "largest_shear_d_pC_per_N": null, "size_of_hydrostatic_d_pC_per_N": null, "largest_longitudinal_g_mV_m_per_N": null, "largest_thickness_coupling_k2_percent": null, "largest_shear_thickness_coupling_k2_percent": null, "largest_clamped_film_e31f_C_per_m2": null, "largest_harvesting_figure_GPa": null, "e_C_per_m2": null, "d_pC_per_N": null}, "ground_state": {"method": "r²SCAN", "program": "dft", "energy_above_hull_meV_per_atom": 73, "magnetic_order": "none"}, "notes_on_the_results": {"notes": ["The numbers that follow are only as calculated, and are too unsure to count as results. In r²SCAN the least direct gap is only 0.20 eV, under our limit of 0.3 eV, below which the response to a field may not be converged.", "Piezoelectric stress coefficients, with x along a and y in the plane of a and b: e₁₁ = 0.00, e₁₂ = −0.04, e₁₃ = −0.09, e₁₅ = 0.26, e₂₄ = −0.51, e₂₆ = −0.01, e₃₁ = 0.17, e₃₂ = 0.06, e₃₃ = 0.09 and e₃₅ = 0.02 C/m².", "Elastic constants, with the atoms free and no field: C₁₁ = 118, C₁₂ = 34.0, C₁₃ = 55.6, C₂₂ = 104, C₂₃ = 58.6, C₃₃ = 87.0, C₄₄ = 33.7, C₅₅ = 35.7, C₆₆ = 17.0, C₁₅ = −1.5, C₂₅ = −0.5, C₃₅ = −0.2 and C₄₆ = −1.1 GPa.", "The longitudinal e is largest in size along (x, y, z) = (0.03, 0.83, 0.55), at −0.36 C/m². Of that, +0.85 comes from the electrons with the atoms held, and −1.21 from the atoms' shifts.", "A plate's most nearly longitudinal thickness vibration has a coupling k² of up to 0.7%, with the plate's normal along (x, y, z) = (0.05, 0.84, 0.54). Along it, the static permittivity with the cell held is 19.4, and the stiffness against stretching is 111 GPa. A shear thickness vibration's k² is up to 4.0%, with the normal along b. Its motion is along (x, y, z) = (−0.06, 0.00, 1.00), with an e of 0.51 C/m² in size and a stiffness at zero field of 33.7 GPa. The static permittivity along that normal is 20.9.", "In a film that its substrate holds in the plane, the transverse coefficient e₃₁,f, which is the charge on its faces for a stretch in the plane, is up to 0.55 C/m² in size, with the film's normal along (x, y, z) = (0.00, 0.76, 0.65). With that normal, e₃₁,f is +0.55 C/m² for a stretch along (x, y, z) = (0.06, −0.65, 0.76), against +0.28 for one across that. Of the +0.55, −0.70 comes from the electrons with the atoms held, and +1.25 from the atoms' shifts. The harvesting figure e₃₁,f²/ε is up to 1.8 GPa, with the normal along (x, y, z) = (−0.04, 0.74, 0.67), where the film's relative permittivity is 18.6.", "In size, the largest longitudinal d is 5.9 pC/N, along (x, y, z) = (0.04, 0.82, 0.57). The largest voltage coefficient g of a plate with electrodes on its faces, which is d over the free crystal's permittivity, both along its normal, is 33.9 mV m/N, along (x, y, z) = (0.04, 0.79, 0.62). The largest shear coefficient of any cut is 15.4 pC/N in size, with the field along b, and the shear in a plane that contains the field. The hydrostatic coefficient, which is the polarisation that an equal pressure on all sides gives, is 1.6 pC/N in size."]}, "run_times": {"this_property": ["r²SCAN DFPT Γ-point phonons, permittivity and Born charges with their ground state (8 atoms, 245 k-points, further k-points of its own for the field's response): 4.8 min on 16 vCPUs (AMD EPYC).", "r²SCAN single point with Berry-phase polarisation, 9 runs (8 atoms, 448 k-points): 43 to 75 s each on 16 vCPUs (AMD EPYC), summing to 8.5 min.", "Together these used 3.6 vCPU-hours."]}}